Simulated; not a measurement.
{"formula": "C14H21BrO3", "space_group": "P2_1", "property": "band gap", "method": {"name": "HSE06, without phonons or spin–orbit coupling, but for the values that name the coupling", "program": "dft", "known_error": "In our tests on crystals of molecules or rare-gas atoms, HSE06's gap was 2 to 4.6 eV narrower than our G₀W₀'s and 3.8 narrower than one measured band gap, though 0.3 above one edge of absorption."}, "notes": ["Coordinates of k are in the reciprocal axes of the conventional cell."], "structure": {"cell": {"a": 8.458, "b": 6.486, "c": 11.631, "beta": 105.72}, "sites": [["C", "2a", 0.0061, 0, 0.1957], ["C", "2a", -0.0015, 0.6777, 0.8906], ["C", "2a", 0.0471, 0.4231, 0.284], ["C", "2a", 0.0674, 0.2385, 0.3688], ["C", "2a", 0.0544, 0.8784, 0.8446], ["C", "2a", 0.0919, 0.6808, 0.601], ["C", "2a", 0.1293, 0.0507, 0.3145], ["C", "2a", 0.162, 0.4533, 0.7842], ["C", "2a", 0.2305, 0.6049, 0.7073], ["C", "2a", 0.2426, 0.8864, 0.8697], ["C", "2a", 0.3339, 0.7833, 0.7841], ["C", "2a", 0.3825, 0.9647, 0.7144], ["C", "2a", 0.4844, 0.6001, 0.2059], ["C", "2a", 0.4959, 0.6914, 0.8613], ["H", "2a", 0.0048, 0.0539, 0.6788], ["H", "2a", 0.0272, 1.0027, 0.8999], ["H", "2a", 0.0449, 0.8599, 0.1579], ["H", "2a", 0.0664, 0.5527, 0.5374], ["H", "2a", 0.082, 0.6415, 0.978], ["H", "2a", 0.1243, 0.1993, 0.097], ["H", "2a", 0.135, 0.8083, 0.5558], ["H", "2a", 0.1444, 0.9194, 0.3757], ["H", "2a", 0.1579, 0.2801, 0.4526], ["H", "2a", 0.1696, 0.471, 0.2802], ["H", "2a", 0.1505, 0.3082, 0.7349], ["H", "2a", 0.25, 0.0835, 0.3011], ["H", "2a", 0.252, 0.4268, 0.87], ["H", "2a", 0.2772, 0.0485, 0.8801], ["H", "2a", 0.2779, 0.06, 0.6698], ["H", "2a", 0.2937, 0.8197, 0.9587], ["H", "2a", 0.3819, 0.5576, 0.6079], ["H", "2a", 0.4313, 0.1214, 0.1928], ["H", "2a", 0.4343, 0.7071, 0.2593], ["H", "2a", 0.465, 0.1911, 0.8551], ["H", "2a", 0.4732, 0.5771, 0.9239], ["O", "2a", 0.3385, 0.4747, 0.6617], ["O", "2a", 0.3479, 0.4838, 0.1408], ["O", "2a", 0.4077, 0.3443, 0.0635], ["Br", "2a", 0.4727, 0.8801, 0.5784]], "relaxed_in": "r²SCAN+rVV10", "starting_structure": "a measured one from the Crystallography Open Database"}, "values": {"band_gap_eV": 5.75, "gap_type": "indirect", "valence_top_at": "zone-boundary point k = (0.5, 0, 0)", "conduction_bottom_at": "Γ", "least_direct_gap_eV": 5.78, "least_direct_gap_at": "zone-boundary point k = (0.5, 0, 0)", "band_gap_with_spin_orbit_eV": 5.75}, "ground_state": {"method": "r²SCAN+rVV10", "program": "dft", "energy_above_hull_meV_per_atom": 213, "band_gap_eV": 4.46, "magnetic_order": "none"}, "notes_on_the_results": {"notes": ["Spin–orbit coupling doesn't change the gap in r²SCAN on this structure, and so is taken not to change HSE06's."]}, "run_times": {"this_property": ["HSE06 single point with band energies (78 atoms, 12 k-points, bands at 6 k-points): 59 s on 16 vCPUs (Intel Xeon).", "r²SCAN single point, 2 runs (78 atoms): 6 s (18 k-points) and 18 s (72 k-points) on 16 vCPUs (AMD EPYC).", "r²SCAN single point with band energies, 3 runs (78 atoms, 18 k-points): from 8 s (bands at 10 k-points) to 72 s (bands at 56 k-points) on 16 vCPUs, summing to 2.0 min.", "r²SCAN+SOC single point with band energies (78 atoms, 18 k-points, with a search for the band edges over many further k-points): 98 s on 16 vCPUs (AMD EPYC).", "Together these used 81 vCPU-minutes.", "Of these, the runs added for a study of the band edges with spin–orbit coupling (methods run: r²SCAN, r²SCAN+SOC) used 65 vCPU-minutes.", "A calculation may also rest on runs that weren't added for it."]}}